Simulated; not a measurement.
{"formula": "CeZnPO", "space_group": "R-3m", "property": "effective masses", "method": {"name": "r²SCAN without spin–orbit coupling or phonons, as the bare bands' conductivity masses, averaged over each edge's carriers at 300 K", "program": "The DFT code and BoltzTraP2 26.3.1"}, "notes": ["A carrier's mass is the harmonic mean over directions.", "The distance to the next band is the least at one k-point, among the states within 0.1 eV of the edge.", "The moments are held in their order, which a real crystal may have lost at 300 K. Another order, even of nearly the same energy, can halve or double a heavy mass.", "Values are capped at 50 mₑ. A heavier mass is only rough, and the interpolation's noise can make it far too light.", "The remaining notes are on the crystal's structure and ground state.", "r²SCAN leaves the 4f electron of trivalent Ce at the Fermi level, which can make an insulator a metal. A partly filled 4f shell has several states in r²SCAN, and a calculation can end in one that is up to 0.1 eV per atom above the lowest.", "Beside the open 4f shell of trivalent Ce, Eu or Yb, the gap in r²SCAN usually opens at the 4f levels, and was 4 to 8 times too narrow in our tests on five oxides.", "r²SCAN can choose the wrong magnetic order, or give one to a crystal that really has none."], "caution": "Some of these results are doubtful; see the notes after them.", "structure": {"cell": {"a": 3.99, "c": 31.245}, "sites": [["Ce", "6c", 0, 0, 0.1185], ["Zn", "6c", 0, 0, 0.304], ["P", "6c", 0, 0, 0.3849], ["O", "6c", 0, 0, 0.1949]], "relaxed_in": "r²SCAN", "starting_structure": "a calculated one from the Materials Project"}, "values": {"electron_mass_mₑ": 3.6, "electron_masses_by_direction_mₑ": {"in the ab plane": 2.5, "along c": "over 50"}, "electron_density_of_states_mass_mₑ": 9.1, "effective_density_of_conduction_states_at_300_K_per_cm3": 6.9e+20, "distance_to_the_next_conduction_band_of_its_spin_eV": 0.0, "hole_mass_mₑ": 29, "hole_masses_by_direction_mₑ": {"in the ab plane": 20, "along c": "over 50"}, "hole_density_of_states_mass_mₑ": 18, "effective_density_of_valence_states_at_300_K_per_cm3": 2e+21, "distance_to_the_next_valence_band_of_its_spin_eV": 0.0}, "ground_state": {"method": "r²SCAN", "program": "dft", "energy_above_hull_meV_per_atom": 0, "magnetic_order": "antiferromagnetic"}, "notes_on_the_results": {"notes": ["Electrons: 2.47 mₑ in the ab plane and 52 along c, with a harmonic mean of 3.62. Their density-of-states mass, with all bands and valleys, is 9.10 mₑ. At the edge's own wavevector, the next band of its spin lies 0.03 eV higher. Among the states within 0.1 eV of the edge, that vertical distance falls to zero.", "Holes: 19.8 mₑ in the ab plane and 1100 along c, with a harmonic mean of 29.4. Their density-of-states mass, with all bands and valleys, is 18.3 mₑ. At the edge's own wavevector, the next band of its spin lies 0.01 eV lower. Among the states within 0.1 eV of the edge, that vertical distance falls to zero.", "The gap of these bands, 0.54 eV, is well under HSE06's, 2.05, so their edges may be other states than the real ones, or have other shapes.", "The conduction band may be cerium's 4f, which r²SCAN misplaces.", "The magnetic cell is twice as large as the crystal's primitive cell. That folds the bands, so the next band can be the same one, brought from another wavevector."], "on_the_method": {"known_error": "We have no test on magnets or on bands as narrow as its electrons' and holes', whose masses depend strongly on the functional, and whose real carriers often hop as small polarons."}}, "run_times": {"this_property": ["r²SCAN single point with band energies, 6 runs (16 atoms, 169 k-points, spin-polarised): from 24 s (bands at 1 k-point) to 85 s (bands at 320 k-points) on 16 vCPUs (AMD EPYC), summing to 4.9 min.", "BoltzTraP2, band interpolation and Boltzmann transport (16 atoms, 20 bands, 185 irreducible k-points): 8 s on 4 vCPUs (Intel Xeon).", "Together these used 79 vCPU-minutes."]}}